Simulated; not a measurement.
{"material": "amorphous Si₄₉Al₂₆Ba₂₅ oxide", "nominal_atomic_percent": {"Al": 9.92, "Ba": 9.54, "O": 61.83, "Si": 18.7}, "how_its_cells_were_made": "The learned potential PET-MAD-S 1.6 cooled 6 melts of about 101 atoms (starting temperature 4000 to 4300 K) at 88 to 96 K/ps, with its pressure corrected to DFT's, to 45% of their starting temperature, and then to 300 K in a few ps. VASP, in r²SCAN+rVV10 without spin, then relaxed each glass's atoms and volume at 0 K. Springs kept the hot anions from pairing. So fast a quench leaves more disorder than a real glass has, and the composition may really crystallise or unmix.", "cell": "Number 3 of 6. One cell's values scatter about the glass's.", "atoms_in_the_cell": {"Al": 10, "Ba": 10, "O": 63, "Si": 19}, "structure": {"method": "A learned potential's quench, last relaxed in r²SCAN+rVV10 by our DFT code.", "cubic_cell_side_angstrom": 11.384, "positions_angstrom": {"Al": [[3.26, 10.65, 5.12], [1.59, 3.79, 10.25], [6.85, 2.37, 5.86], [9.79, 4.91, 3.16], [5.92, 6.37, 6.7], [8.77, 6.56, 5.36], [11.27, 4.57, 5.96], [7.43, 11.14, 1.95], [8.6, 6.66, 8.16], [1.96, 3.38, 4.22]], "Ba": [[1.6, 10.97, 9.15], [7.63, 10.46, 7.07], [2.4, 6.65, 1.28], [4.77, 2.19, 2.67], [1.32, 11.01, 1.5], [2.67, 6.43, 8.23], [7.64, 3.41, 11.38], [11.21, 0.72, 5.7], [5.16, 11.33, 10.53], [6.17, 6.98, 1.57]], "O": [[11.07, 2.29, 0.88], [0.49, 9.51, 11.01], [1.9, 7.33, 10.4], [8.65, 8.17, 4.65], [4.43, 9.39, 5.78], [9.34, 5.36, 1.45], [3.86, 11.07, 3.54], [2.94, 9.07, 7.98], [10.77, 9.45, 3.91], [8.89, 9.7, 10.61], [8.38, 9.89, 2.66], [10.16, 5.46, 4.88], [8.71, 3.39, 3.37], [3.27, 7.2, 5.14], [3.35, 9.26, 1.55], [0.92, 2.18, 9.91], [1.79, 2.48, 2.67], [1.72, 10.02, 4.63], [8.32, 7.28, 0.06], [0.62, 3.15, 5.3], [9.8, 7.72, 2.26], [5.7, 4.05, 9.53], [6.34, 8.87, 11.05], [5.48, 1.26, 5.7], [4.94, 2.78, 0.18], [6.44, 3.62, 4.71], [7.44, 1.21, 2.94], [11.35, 8.07, 8.81], [7.92, 0.47, 0.41], [4.95, 8.64, 3.39], [4.97, 5.02, 7.21], [11.35, 4.27, 2.74], [9.2, 5.47, 9.25], [8.36, 1.61, 5.37], [4.21, 2.57, 7.62], [10.15, 1.08, 3.51], [8.01, 5.72, 3.83], [9.91, 3.14, 9.95], [2.99, 0.52, 6.3], [7.88, 0.36, 9.18], [10.94, 7.03, 11.36], [3.2, 4.13, 9.82], [7.65, 6.1, 6.75], [10.24, 0.56, 10.48], [4.61, 5.48, 0.21], [0.49, 4.84, 9.36], [1.5, 4.13, 0.59], [1.11, 7.41, 3.88], [5.83, 7.0, 5.08], [0.53, 8.4, 6.21], [10.24, 10.05, 7.31], [7.84, 8.01, 8.93], [5.34, 10.34, 8.11], [2.8, 0.21, 11.09], [2.42, 5.07, 3.77], [1.27, 5.71, 6.05], [3.41, 2.73, 4.99], [10.4, 4.05, 7.37], [5.17, 7.69, 7.58], [6.81, 3.04, 7.44], [6.47, 4.33, 2.17], [5.72, 10.71, 1.84], [9.73, 7.33, 6.97]], "Si": [[1.99, 6.28, 4.73], [10.77, 8.55, 7.37], [10.89, 2.02, 10.65], [4.02, 1.8, 6.18], [8.74, 1.72, 3.76], [4.54, 4.11, 10.75], [9.64, 6.84, 0.89], [9.33, 8.83, 3.36], [0.48, 8.05, 10.4], [8.71, 11.31, 10.46], [4.43, 9.95, 2.48], [10.37, 4.41, 8.94], [4.46, 9.15, 7.58], [4.64, 8.01, 4.84], [0.71, 3.29, 1.72], [7.26, 4.31, 3.54], [5.42, 3.66, 7.96], [0.68, 8.8, 4.66], [7.77, 8.52, 10.47]]}}, "density": {"method": "The volume that VASP's r²SCAN+rVV10 gave after the learned potential's quench.", "known_error": "It was 4% from the measured density (root mean square) in 45 oxide glasses and dense films.", "g_per_cm3": 3.58}, "thermal_conductivity": {"method": "Calculated by the harmonic theory of Allen and Feldman, in r²SCAN+rVV10 without spin, by our plane-wave PAW DFT code. That relaxed the cell's atoms again at its volume, to 0.003 eV/Å, and found its force constants by perturbation theory, at 500 eV and Γ. They were interpolated to 4×4×4 wavevectors, with the long-ranged forces of the Born charges. A mode's diffusivity sums its couplings to the others by the heat flux, and we gave that sum's delta function a Gaussian's standard deviation of 1.3 meV, which is four spacings of the lower half of the modes. The modes have Bose–Einstein statistics, and the structure is frozen at every temperature. Anharmonicity, the long free paths of sound waves, any electrons' heat and a film's interfaces are left out.", "known_error": "It usually reads low, and it failed its check on films. For about 55 bulk oxide glasses at room temperature, it gave a median 0.8 of the measured value, and 0.65 to 1.1 for eight in ten. About a quarter of those were measured as diffusivities, which we multiplied by our own heat capacities. For 19 oxide and nitride films the median was 0.8 too, but that range was 0.5 to 1.6, and it predicted the changes between one laboratory's films no better than assuming none. In–Zn and In–Ga–Zn oxides read 0.45 to 0.75, and no oxide of Hf or Zr could be checked. Other temperatures are nearly unchecked, and the cold values can be much lower still, as Si₃N₄'s was at 100 K.", "at_300_k_w_per_m_k": 0.661, "along_x_y_and_z_at_300_k_w_per_m_k": [0.63, 0.617, 0.737], "by_temperature_w_per_m_k": {"100 K": 0.344, "150 K": 0.466, "200 K": 0.551, "250 K": 0.614, "300 K": 0.661, "400 K": 0.726, "500 K": 0.766, "600 K": 0.793}}, "dielectric_response": {"method": "Perturbation theory in r²SCAN+rVV10 by our DFT code, on a shifted 2×2×2 mesh, with the ions' part from the harmonic modes at Γ. One soft mode can dominate that part in a cell.", "known_error": "These weren't themselves checked against measurements. In 356 oxide cells both constants were a median 2% above those of a method in VASP, whose static constant erred by about 25% against measured oxides. That one was 1.6 to 1.8 times too high for five of nine films with much La or Zr, and only 0.4 to 0.6 of the four highest measured constants, those of Nb₂O₅, SrTa₂O₆, LaLuO₃ and a bismuth borate.", "electronic_dielectric_constant": 2.68, "static_dielectric_constant": 8.3, "mean_born_charges_e": {"Al": 2.71, "Ba": 2.61, "O": -1.78, "Si": 3.1}}, "run_times": ["r²SCAN+rVV10 relaxation, perturbation theory with a field and Allen–Feldman sums in our DFT code (102 atoms): 487 s on 16 vCPUs (AMD EPYC)."]}